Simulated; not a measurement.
{"formula": "Nb2WFe", "space_group": "P4/mmm", "property": "optical response and colour of a metal", "method": {"name": "r²SCAN", "program": "dft", "known_error": "In our tests on 21 metals, its reflectance near 633 nm missed the measured one by 4 percentage points in the median, but by 19 to 28 in copper, TiN and AuAl₂, and in an earlier test by 38 in VN."}, "notes": ["The spectrum is that of independent particles, without local fields or spin–orbit coupling. The free electrons' damping isn't calculated, but taken as 0.1 eV. The transitions between bands are smeared by 0.1 eV, and their lifetimes, which would smooth peaks and dips, are left out.", "A reflectance is a flat surface's at normal incidence, and the colour is that of its mirror reflection in daylight. They and ε are means over polarisations. The film is free-standing and has that mean ε, and the sunlight is AM1.5G. The sphere is far smaller than the wavelength, and a value for a range is a mean over photon energy.", "These are the figures of the magnetic order that is given, and can change much with that order. The plasma energy and colour can be far off if the moments are false.", "The lowest plasmon is taken as the first energy at which ε₁ rises through zero with an ε₂ under 2, or under 5 if that zero is sharp. The strongest peak of energy loss can lie far higher. Over 8 eV ε₁ often grazes zero, so the plasmon can be many eV wide, and another zero could have counted. Its energy hasn't been tested against measurement.", "The remaining notes are on the crystal's structure and ground state.", "r²SCAN puts the magnetic metals Cr, Fe and Co too low in energy beside many of their compounds, so one that has been made can seem unstable, most of all where that element is among its competing phases.", "r²SCAN can give a metal moments that are too large, or that the real one lacks, and can choose the wrong order."], "values": {"unscreened_plasma_energy_of_free_electrons_eV": 5.85, "least_unscreened_plasma_energy_over_polarisations_eV": 5.79, "polarisation_of_plasmon_and_onset": "none, as they are those of the mean ε", "lowest_plasmon_eV": 22.09, "interband_onset_eV": null, "reflectance_percent": {"450 nm": 59, "550 nm": 60, "633 nm": 58, "650 nm": 57}, "permittivity_at_633_nm": {"ε1": 4.6, "ε2": 30}, "interband_ε2": {"0.5 eV": 61, "0.75 eV": 41, "1 eV": 38, "1.25 eV": 35, "1.5 eV": 27, "2 eV": 29, "3 eV": 20, "5 eV": 16}, "colour_CIELAB": {"L*": 81, "a*": -1, "b*": 0, "C*": 1}, "sunlight_absorbed_by_an_opaque_piece_percent": 37, "daylight_through_a_10_nm_film_percent": 14, "width_of_hyperbolic_range_eV": 0.0, "absorption_of_a_small_sphere_in_water_um2_per_um3": {"400 to 700 nm": 10, "700 to 1350 nm": 4.4}, "mean_interband_ε2_from_800_to_2500_nm": 39}, "structure": {"cell": {"a": 3.197, "c": 6.223}, "sites": [["Nb", "2g", 0, 0, 0.2558], ["W", "1c", 0.5, 0.5, 0], ["Fe", "1d", 0.5, 0.5, 0.5]], "relaxed_in": "r²SCAN", "starting_structure": "a calculated one from the Alexandria database"}, "ground_state": {"method": "r²SCAN", "program": "dft", "energy_above_hull_meV_per_atom": 77, "magnetic_order": "ferromagnetic"}, "notes_on_the_results": {"notes": ["The free electrons' plasma energy is 5.85 eV (5.8 across c and 6.0 along c). The mean ε₁ first rises through zero at 1.56 eV, but with an ε₂ of 27 that is too damped to count as a plasmon. The lowest zero that is sharp, or has little loss, is the plasmon at 22.09 eV.", "The mean ε₂ of the transitions between bands is already over 1 at 0.3 eV, the lowest energy that is looked at, so no onset is given. A clear window, in which it stays under 1 just above the plasmon, is looked for only where the plasmon lies under 5 eV.", "At 633 nm, depending on the polarisation, it reflects 59% across c and 56% along c, a contrast of 3 points.", "The absorption of a small sphere of it in water has no strong, clear peak between 0.5 and 5 eV, but rises to 33 μm² per μm³ by 5 eV. The sphere's plasmon needs ε₁ near −3.5 and a small ε₂.", "From 3.80 eV to 4.33 eV, ε₁ is negative for one polarisation and positive for another, and that is the widest of several such stretches. But to count as hyperbolic it has to be larger in size than ε₂ in both, and no such range is 0.05 eV wide. Within that stretch it comes nearest at 4.25 eV, where ε is 0.98 + 18i across c and −1.0 + 18i along c."]}, "run_times": {"this_property": ["r²SCAN single point with independent-particle optics (4 atoms, 3,600 k-points, 1,800-point k-mesh for the optics, 70 bands, k·p interpolation between the k-points, spin-polarised): 1.9 min on 4 vCPUs (AMD EPYC)."]}}